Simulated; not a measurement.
{"formula": "Cs2Zn(SO4)2·6H2O", "space_group": "P2_1/c", "property": "relaxed structure and formation energy", "method": {"name": "r²SCAN", "program": "dft", "known_error": "On oxides and halides in our tests, it missed measured formation enthalpies by 0.07 eV per atom and volumes by 1% on average. Its competing phases and elements may have used any of our builds. Put on one zero, their energies agreed within 0.13 meV per atom in nine of ten, but about one magnetic run in fifty ended in another state."}, "notes": ["A learned potential took the relaxation's first steps, and DFT finished it. No distortion of lower symmetry was looked for, except any that an order of spins or orbitals brings, so the crystal may be unstable against one.", "The hull is built from a list of measured and predicted phases of these elements, in the same method. Most of those were relaxed by a learned potential and then loosely by DFT, which in a few left the potential's cell as it was.", "The formation energy leaves out zero-point energy, which matters with so much hydrogen.", "A label such as H1 counts that element's sites, in the structure's order.", "The formation energy is relative to bcc Cs, hcp Zn, H₂ molecules, orthorhombic S₈ and O₂ molecules.", "Our list of phases has no other structure of this formula, so none was compared.", "The gap in r²SCAN is typically 20 to 30% too narrow, by our tests."], "values": {"formation_energy_eV_per_atom": -1.393, "energy_above_hull_meV_per_atom": 0, "cohesive_energy_eV_per_atom": 3.86, "band_gap_eV": 5.57, "gap_is_direct": true, "least_direct_gap_eV": 5.57, "density_g_per_cm3": 2.9, "volume_Å3_per_atom": 11.66, "magnetic_order": "none", "dimensions_of_bonding": 3, "is_polar": false, "nearest_neighbours_Å": {"H–O": 0.98, "S–O": 1.48, "Zn–O": 2.05, "Cs–O": 3.06}, "neighbours": {"Cs": "10 O at 3.06 to 3.69 Å [1 more O at 3.88 Å]", "Zn": "6 O (2 at 2.05, 2 at 2.11 and 2 at 2.14 Å) [ZnO₆ octahedron]", "H1, H3 and H6": "1 O at 0.98 Å, facing 1 O at 1.76 to 1.80 Å (O–H···O 167 to 172°)", "H2, H4 and H5": "1 O at 0.98 Å, facing 1 O at 1.69 to 1.75 Å (O–H···O 169 to 174°)", "S": "4 O (2 at 1.48 and 2 at 1.49 Å)", "O1 and O3": "2 H at 0.98 Å (105 to 109° apart), 1 Zn at 2.11 to 2.14 Å and 1 Cs at 3.28 to 3.37 Å", "O2 and O7": "1 S at 1.49 Å and 1 Cs at 3.06 to 3.10 Å", "O4": "1 S at 1.48 Å and 3 Cs (1 at 3.24, 1 at 3.33 and 1 at 3.48 Å)", "O5": "2 H at 0.98 Å (104° apart), 1 Zn at 2.05 Å and 1 Cs at 3.69 Å", "O6": "1 S at 1.48 Å and 2 Cs at 3.11 and 3.13 Å"}, "shortest_distances_of_other_pairs_Å": {"Cs–S": 3.72}, "lowest_mixture_of_other_formulas": [{"formula": "H2O", "space_group": "Cmc2_1", "share_of_atoms": 0.484, "formation_energy_eV_per_atom": -1.045, "structure_is_from": "the Materials Project"}, {"formula": "ZnSO4·H2O", "space_group": "C2/c", "share_of_atoms": 0.29, "formation_energy_eV_per_atom": -1.427, "structure_is_from": "the Materials Project"}, {"formula": "Cs2SO4", "space_group": "Pnma", "share_of_atoms": 0.226, "formation_energy_eV_per_atom": -2.043, "structure_is_from": "the Materials Project"}], "energy_above_that_mixture_meV_per_atom": -12}, "measured": ["Measured at an unlisted temperature: a = 6.369 Å, b = 12.817 Å, c = 9.314 Å and β = 106.94° (Euler et al., Zeitschrift für Kristallographie - New Crystal Structures 218, 409, 2003; COD 8100511). The relaxed volume is 0.6% smaller. In the measured cell, the relaxed fractional coordinates put every atom but H within 0.04 Å of its measured place, and every H within 0.36 Å. A measured place of H is often rough, above all where it was found with X-rays, which hardly see H and put it too near the atom that it is bonded to.", "Measured: density 2.8753 g/cm³ (293 K)."], "structure": {"cell": {"a": 6.368, "b": 12.782, "c": 9.282, "beta": 106.84}, "sites": [["Cs", "4e", 0.355, 0.1449, 0.629], ["Zn", "2a", 0, 0, 0], ["H", "4e", 0.0163, 0.6826, 0.653], ["H", "4e", 0.0741, 0.5961, 0.7775], ["H", "4e", 0.0876, 0.1295, 0.2352], ["H", "4e", 0.3085, 0.6392, 0.5235], ["H", "4e", 0.3178, 0.0992, 0.2091], ["H", "4e", 0.333, 0.5603, 0.4026], ["S", "4e", 0.2587, 0.6455, 0.1048], ["O", "4e", 0.0104, 0.1089, 0.8277], ["O", "4e", 0.0579, 0.6818, 0.1415], ["O", "4e", 0.1616, 0.1128, 0.1592], ["O", "4e", 0.1993, 0.5789, 0.969], ["O", "4e", 0.2941, 0.5645, 0.4972], ["O", "4e", 0.3867, 0.7373, 0.0813], ["O", "4e", 0.3971, 0.5832, 0.2332]], "relaxed_in": "r²SCAN", "before_relaxation": {"source": "a calculated one from the Materials Project", "space_group": "P2_1/c", "cell": {"a": 6.336, "b": 12.746, "c": 9.236, "beta": 107.06}, "sites": [["Cs", "4e", 0.357, 0.1445, 0.6303], ["Zn", "2a", 0, 0, 0], ["H", "4e", 0.0152, 0.6831, 0.653], ["H", "4e", 0.074, 0.5959, 0.7791], ["H", "4e", 0.0862, 0.1307, 0.2362], ["H", "4e", 0.3109, 0.6398, 0.5247], ["H", "4e", 0.3189, 0.1001, 0.2094], ["H", "4e", 0.3374, 0.5594, 0.4043], ["S", "4e", 0.258, 0.6458, 0.105], ["O", "4e", 0.0108, 0.109, 0.8272], ["O", "4e", 0.0573, 0.6823, 0.1421], ["O", "4e", 0.161, 0.1138, 0.1598], ["O", "4e", 0.1973, 0.5784, 0.9696], ["O", "4e", 0.2977, 0.5644, 0.4993], ["O", "4e", 0.3855, 0.7373, 0.0801], ["O", "4e", 0.3982, 0.5842, 0.2342]]}}, "notes_on_the_results": {"notes": ["The relaxed crystal is itself among the listed phases, one from the Materials Project, and the Materials Project or the COD lists a sample in its space group.", "No moments survive from a start with parallel spins.", "The band gap is direct, at Γ. The valence bands are as high at a point near k = (0.34, 0, −0.39), to within 0.01 eV. Here k is in the reciprocal axes of the conventional cell."]}, "run_times": {"relaxation_and_ground_state": ["The learned potential PET-MAD, first guess at the structure, which DFT may not use (62 atoms): 25 s on 4 vCPUs (AMD EPYC).", "r²SCAN single point, 2 runs (62 atoms): 16 s (12 k-points, spin-polarised) and 18 s (63 k-points) on 16 vCPUs (AMD EPYC).", "r²SCAN relaxation (62 atoms, 12 k-points, 5 steps): 20 s on 16 vCPUs (AMD EPYC).", "r²SCAN single point with band energies, 2 runs (62 atoms, 12 k-points): 17 s (bands at 21 k-points) and 34 s (bands at 69 k-points) on 16 vCPUs (AMD EPYC).", "Together these used 30 vCPU-minutes."]}}